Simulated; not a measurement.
{"formula": "Ag4CdSi2S7", "space_group": "Cc", "property": "large polarons", "method": {"name": "r²SCAN, by Fröhlich's model and Feynman's solution of it, from the band masses, the Born charges and the vibrations at Γ", "program": "dft", "known_error": "In our tests on six simple semiconductors and halides, the electrons' coupling lay within 20% of the value that follows from measurements in five (listed by Devreese, arXiv:cond-mat/0004497) and was half of it in CuCl (whose measured phonon we took from memory), and holes, edges of d or f bands and compounds of Pb, Bi or Po weren't tested."}, "notes": ["Masses are in electron masses, at the polar phonons' energy from each band edge, and α is the Fröhlich coupling. The model leaves out short-range forces, which can trap a carrier whatever its α.", "Here k is in the reciprocal vectors of the cell that is given.", "The remaining notes are on the crystal's structure and ground state.", "r²SCAN puts Cu's and Ag's filled d levels too high, so such a compound's gap is typically 0.6 to 1.1 eV too narrow, and can close."], "structure": {"cell": {"a": 17.219, "b": 6.712, "c": 10.566, "beta": 93.35}, "sites": [["Ag", "4a", 0, 0.1034, 0], ["Ag", "4a", 0.0675, 0.2875, 0.3618], ["Ag", "4a", 0.219, 0.3033, 0.077], ["Ag", "4a", 0.2705, 0.1688, 0.46], ["Cd", "4a", 0.426, 0.1659, 0.1719], ["Si", "4a", 0.1362, 0.1856, 0.7157], ["Si", "4a", 0.3457, 0.3276, 0.7883], ["S", "4a", 0.0475, 0.3237, 0.8185], ["S", "4a", 0.1088, 0.1121, 0.1717], ["S", "4a", 0.1591, 0.3472, 0.5535], ["S", "4a", 0.2416, 0.1769, 0.8528], ["S", "4a", 0.3173, 0.3661, 0.2633], ["S", "4a", 0.3861, 0.1952, 0.6218], ["S", "4a", 0.4312, 0.2795, 0.9381]], "relaxed_in": "r²SCAN", "starting_structure": "a guess, made by putting other elements into another crystal's structure, and relaxing or resizing it with learned potentials"}, "values": {"electron_frohlich_coupling": 0.759, "electron_polaron_binding_meV": 20, "electron_polaron_mass_m_e": 0.27, "hole_frohlich_coupling": 1.84, "hole_polaron_binding_meV": 50, "hole_polaron_mass_m_e": 1.9, "mean_longitudinal_polar_phonon_meV": 26}, "ground_state": {"method": "r²SCAN", "program": "dft", "energy_above_hull_meV_per_atom": 5, "magnetic_order": "none"}, "notes_on_the_results": {"notes": ["ε∞ is 5.95 and ε₀ is 9.48, and 1/ε∞ − 1/ε₀, as a mean over directions, is 0.0625. The longitudinal polar modes that screen most lie between 7 and 70 meV. One mean stands for them only roughly.", "Electrons, at Γ: the conductivity mass is 0.23, and α uses ⟨√m⟩² = 0.23. Summed over the polar modes, α is 0.76, and with a mean phonon of 26 meV the length √(ħ/2mω) is 25.1 Å. The polaron is bound by 19.7 meV, and its mass is 0.27.", "Holes, at a point near k = (0.09, 0.54, 0.02): the conductivity mass is 1.2, and α uses ⟨√m⟩² = 1.4. Summed over the polar modes, α is 1.84, and with a mean phonon of 26 meV the length √(ħ/2mω) is 10.0 Å. The polaron is bound by 49.8 meV, and its mass is 1.9. With the band's anisotropy, the coupling is taken to add to the polaron's mass as α = 2.32 would in a round band. By direction and band, the masses run from about 0.69 to 7.6 or more, so one mass stands for them only roughly."]}, "run_times": {"this_property": ["r²SCAN DFPT Γ-point phonons, permittivity and Born charges with their ground state (28 atoms, 24 k-points, further k-points of its own for the field's response): 5.5 min on 16 vCPUs (AMD EPYC).", "r²SCAN single point with band energies, 5 runs (28 atoms, 24 k-points): from 23 s (bands at 5 k-points) to 2.9 min (bands at 105 k-points) on 16 vCPUs, summing to 5.8 min.", "Together these used 3.0 vCPU-hours."]}}